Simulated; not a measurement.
{"formula": "KBrF", "space_group": "I4/mmm", "property": "band gap", "method": {"name": "HSE06, without phonons or spin–orbit coupling, but for the values that name the coupling", "program": "dft", "known_error": "In our tests on 150 semiconductors to which it gave 1 to 4 eV, HSE06 missed the measured gap by 0.3 eV on average, and was up to about 1 eV too narrow in ionic ones."}, "notes": ["Coordinates of k are in the reciprocal axes of the conventional cell."], "structure": {"cell": {"a": 3.796, "c": 19.243}, "sites": [["K", "4e", 0, 0, 0.1755], ["Br", "4e", 0, 0, 0.4385], ["F", "4e", 0, 0, 0.3098]], "relaxed_in": "r²SCAN+rVV10", "starting_structure": "a calculated one, made by putting other elements into a structure from the Materials Project or the Crystallography Open Database and relaxing it with the learned potential PET-OMat"}, "values": {"band_gap_eV": 3.19, "gap_type": "indirect", "valence_top_at": "zone-boundary point k = (0.5, 0, 0.5)", "conduction_bottom_at": "zone-boundary point k = (0, 0, 1)", "least_direct_gap_eV": 3.37, "least_direct_gap_at": "zone-boundary point k = (0, 0, 1)", "band_gap_with_spin_orbit_eV": 3.18}, "ground_state": {"method": "r²SCAN+rVV10", "program": "dft", "energy_above_hull_meV_per_atom": 0, "band_gap_eV": 2.2, "magnetic_order": "none"}, "notes_on_the_results": {"notes": ["The gap with spin–orbit coupling is HSE06's, less the 0.01 eV that the coupling takes from the gap in r²SCAN on this structure."]}, "run_times": {"this_property": ["HSE06 single point (6 atoms, 72 k-points): 7 s on 16 vCPUs (AMD EPYC).", "r²SCAN single point, 2 runs (6 atoms): 4 s (72 k-points) and 4 s (288 k-points) on 4 vCPUs (AMD EPYC).", "r²SCAN single point with band energies, 2 runs (6 atoms, 72 k-points): 4 s (bands at 15 k-points) and 6 s (bands at 60 k-points) on 4 vCPUs (AMD EPYC).", "r²SCAN+SOC single point with band energies (6 atoms, 72 k-points, with a search for the band edges over many further k-points): 7 s on 16 vCPUs (AMD EPYC).", "Together these used 4.9 vCPU-minutes.", "Of these, the runs added for a study of the band edges with spin–orbit coupling (methods run: r²SCAN, r²SCAN+SOC) used 3.1 vCPU-minutes.", "A calculation may also rest on runs that weren't added for it."]}}